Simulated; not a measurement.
{"formula": "NaCaAlF6·H2O", "space_group": "P2_1/c", "property": "lattice thermal conductivity", "of": {"temperature_K": 300}, "method": {"name": "the phonons' Boltzmann equation with three-phonon, four-phonon and isotope scattering, and wave-like tunnelling between branches, on forces from r²SCAN", "program": "The DFT code, phono3py 4.13 and FourPhonon 1.3, with our own scripts for the force constants", "known_error": "In our tests near 300 K, some in PBEsol, crystals that were too anharmonic for this method or had imaginary modes came out at 0.3 to 4 times the measured value."}, "notes": ["An element's sites are numbered in the order in which the structure lists them.", "Wavevectors q are in the reciprocal axes of the conventional cell.", "The remaining notes are on the crystal's structure and ground state.", "The gap of a halide in r²SCAN is typically 25 to 35% too narrow, by our tests."], "caution": "Some of these results are doubtful; see the notes after them.", "structure": {"cell": {"a": 5.546, "b": 5.515, "c": 16.065, "beta": 96.2}, "sites": [["Na", "4e", 0.247, 0.134, 0.2522], ["Ca", "4e", 0.3112, 0.6711, 0.4013], ["Al", "4e", 0.2171, 0.6755, 0.1394], ["O", "4e", 0.2989, 0.1577, 0.0075], ["H", "4e", 0.1926, 0.102, 0.0482], ["H", "4e", 0.2419, 0.1804, 0.4917], ["F", "4e", 0.0524, 0.5344, 0.6256], ["F", "4e", 0.064, 0.0092, 0.3733], ["F", "4e", 0.1825, 0.6984, 0.2504], ["F", "4e", 0.2406, 0.66, 0.0291], ["F", "4e", 0.4034, 0.0909, 0.6595], ["F", "4e", 0.4901, 0.6388, 0.6573]], "relaxed_in": "r²SCAN", "starting_structure": "a measured one from the Crystallography Open Database"}, "values": {"conductivity_W_per_m_K": null}, "ground_state": {"method": "r²SCAN", "program": "dft", "energy_above_hull_meV_per_atom": 0, "magnetic_order": "none"}, "notes_on_the_results": {"notes": ["The conductivity isn't settled, since the calculation gives its phonons a mean width of 10.8% of their frequencies, which is too wide for the method, whose limit is 8%. That width may be the method's error, since the crystal has stiff bonds, with phonons up to 3668 cm⁻¹, and where such bonds swing, as in a molecular ion, this method can overstate four-phonon scattering. Without four-phonon scattering, whose calculated rates are unsure once they are so high, the mean width would be 3.2%. The fitted force constants give no imaginary phonon.", "The solution itself came to 1.48 W/(m K), as a mean over directions. That and the figures below may be far off, and count as no values. In our tests, crystals that were too anharmonic mostly came out at 0.4 to 0.9 times their measured conductivities, but CuI at 4 times. The force constants were fitted to the forces in 70 randomly displaced supercells, with Born charges found by perturbation theory with r²SCAN.", "By direction, the solution came to 1.50 W/(m K) along a, 1.60 along b and 1.37 along c, and its principal values are 1.27, 1.57 and 1.60. The lowest lies 29° from the normal to a and b.", "The heat capacity is 2.98 MJ/(m³ K). In displacements as large as classical thermal motion's, the cubic forces are 18% of the harmonic ones. The strongest bonds set that figure, which says little of a loosely held atom. Over all the modes, most of which carry little heat, the phonons' widths are on average 10.8% of their frequencies, and would be 3.2% without four-phonon scattering. Four-phonon collisions make 45% of the scattering of those that carry the heat.", "Half of the heat is carried by phonons below 66 cm⁻¹, and nine tenths below 207, in a spectrum that reaches 3668 and whose widest gap runs from 1669 to 3512. Half is carried by free paths of over 4.2 nm, in modes that hold 0.78% of the heat capacity. Half is carried by phonons that are faster than 2.7 km/s, and half by those that live longer than 1.5 ps. These medians follow whichever modes still carry the heat, so more scattering can raise them.", "By frequency, in steps of 50 cm⁻¹ from zero, the shares of the heat are 27, 46, 10, 7, 3, 2 and 1%, with 4% above 350. By branch, counted from the lowest at each wavevector, the first 6 carry 17, 28, 12, 8, 6 and 1%, and the other 138 together 29%.", "These are the 8 modes with the largest shares of the heat on this mesh of 75 wavevectors, each with its number of equivalent wavevectors, its frequency, speed and lifetime, and their joint share: branch 2 at q = (0, 1/5, 0), ×2, 46 cm⁻¹, 3.6 km/s, 6.1 ps, 6.6%; branch 2 at q = (0, 1/5, 1/3), ×4, 52 cm⁻¹, 3.5 km/s, 3.4 ps, 5.6%; branch 2 at q = (1/5, 0, −1/3), ×2, 50 cm⁻¹, 3.6 km/s, 4.0 ps, 3.8%; branch 3 at q = (0, 0, 1/3), ×2, 43 cm⁻¹, 5.4 km/s, 3.0 ps, 3.4%; branch 3 at q = (1/5, 0, 0), ×2, 68 cm⁻¹, 4.9 km/s, 1.5 ps, 2.9%; branch 2 at q = (1/5, 0, 0), ×2, 45 cm⁻¹, 3.5 km/s, 2.9 ps, 2.8%; branch 2 at q = (1/5, 1/5, −1/3), ×4, 59 cm⁻¹, 2.9 km/s, 2.6 ps, 2.6%; branch 1 at q = (0, 1/5, 1/3), ×4, 45 cm⁻¹, 3.2 km/s, 1.9 ps, 2.4%. The modes nearest Γ also stand for the longer waves that the mesh misses, so their shares, and those of the lowest frequencies, depend on the mesh. The four-phonon rates are sampled at random, so the lifetime and share of a mode that is scattered mostly that way can be far off.", "It would be 45% higher without four-phonon scattering, the same with one isotope of each element, and the same by relaxation times. Tunnelling between modes gives 58% of it, or 0.86 W/(m K), which is left out of the shares of the heat above. Our own correction for the longest sound waves, which phono3py's mesh samples poorly, gives 8% of the conductivity. In grains of 100 nm, whose walls scatter every phonon, it is 1.43 W/(m K), or 97% as much. That includes 0.86 W/(m K) of tunnelling, which was calculated again with the walls' scattering added to the modes' widths. Of the heat in those grains, tunnelling aside, half is carried below 70 cm⁻¹ and nine tenths below 220, and the lowest three branches carry 54%. With tunnelling, the conductivity within such a grain is 1.45 W/(m K) along a, 1.54 along b and 1.34 along c. Tunnelling isn't calculated again for the mean values without four-phonon scattering and with one isotope of each element, but is held at 0.86 W/(m K).", "By the fitted force constants, the lowest optical mode at Γ is 57 cm⁻¹, moving the atoms mostly along b, with 61% of its kinetic energy on F (18% on F2 and 10% on F1), 13% on Al, 12% on Ca and 11% on Na; and the lowest mode of the waves that double the cell, at q = (0, 0, 1/2), is 28 cm⁻¹, with 55% of its kinetic energy on F (12% on F2), 16% on Ca, 12% on Al and 11% on Na. Under 40 cm⁻¹ the fit can be off by tens of cm⁻¹, and can hide a weak instability. A mode can be low because its atoms are heavy, so these shares needn't show which atom is held most loosely.", "At 300 K its phonons are strongly damped. Heat then also shifts their frequencies, which is left out, and can change the value by a third or more. The widths and the four-phonon share may be too high, and the conductivity too low, since the crystal has stiff bonds, with phonons up to 3668 cm⁻¹, and where such bonds swing, as in a molecular ion, this method can overstate four-phonon scattering. Hydrogen's zero-point motion is large, and its effect on the force constants is left out. In our test, r²SCAN gave LiH 1.5 times its measured conductivity, and NaH 3 times a pressed pellet's.", "A separate calculation of its harmonic spectrum, by frozen waves, found no imaginary mode at its own wavevectors."]}, "run_times": {"this_property": ["Drawing of randomly displaced supercells: 10 s on 4 vCPUs (AMD EPYC).", "r²SCAN single point, 74 runs: from 7 s (144 atoms, 2 k-points) to 89 s (240 atoms, 3 k-points) on 16 vCPUs, summing to 34 min.", "r²SCAN DFPT permittivity and Born charges with their ground state (48 atoms, 24 k-points, further k-points of its own for the field's response): 24 s on 16 vCPUs (AMD EPYC).", "phono3py and FourPhonon, phonon Boltzmann transport with three-phonon scattering and randomly sampled four-phonon processes, after a fit of force constants to given forces (48 atoms, 75 three-phonon q-points): 26 min on 16 vCPUs (AMD EPYC).", "Together these used 16 vCPU-hours."]}}